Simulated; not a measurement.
{"material": "amorphous Al₀.₆B₀.₄O₀.₃₃N₀.₇₈ on Si", "family": "amorphous insulators on silicon, germanium and other cubic channels", "design": {"channel": "Si", "host": "Al", "guest": "B", "share": 0.4, "nitrogen": 0.7}, "what": "one periodic stack of amorphous Al₀.₆B₀.₄O₀.₃₃N₀.₇₈ and Si(001), with two interfaces", "formula": "Al45B30N67O28Si88", "method": "A stack is periodic, with two abrupt interfaces on Si(001), and has no native oxide, interlayer, hydrogen or fixed charge. The insulator has just enough extra anions to take the electrons of the faces' cut bonds. The insulator was melted and quenched between the faces by the learned potential PET-MAD, with every mass set to 25 u, under restraints that keep the channel whole, its back bonds free of anions, the anions apart and the film unpolarised. Then r²SCAN relaxed it for up to about eight steps at one k-point, with the channel's inner planes held, and lined up the two sides by the potentials at their atoms. The insulator's edges are medians over 6 cells of the glass alone, which PET-MAD quenched and r²SCAN relaxed. They are from PBE0 with 1/ε∞ of exact exchange, in one snapshot of PET-MAD's zero-point and 300 K vibrations. The channel's edges are HSE06's at r²SCAN's lattice, with the valence edge raised as spin–orbit coupling raises r²SCAN's. The code is our DFT code, but for the channel's lattice and spin–orbit shift and the glass's ε∞, which are VASP's.", "check_against_measurements": {"summary": "This method failed its check, against internal photoemission from one group on 12 channels and photoemission from seven groups on silicon. Between channels, a change in the insulator's conduction edge over the channel's valence edge was 0.68 eV off (root mean square), where 0.5 was allowed and predicting no change gives 0.70. A change of insulator was 0.69 eV off for electrons, against 0.64, and 0.87 for holes, against 0.92. Without silica, both were about twice as far off as predicting no change. Against internal photoemission, the conduction edges of insulators other than silica lay 0.5 eV too low on silicon, on average, and 0.5 eV too high on germanium. Barriers for holes were 0.7 eV too high on average, and Al₂O₃'s and HfO₂'s on silicon 0.9 to 2.3 eV too high. Nine of the alloy channels weren't compared, SiGe among them. The channel's gap, which the barrier for electrons subtracts, is unchecked, as are the density, the permittivity and the bonds.", "properties": {}}, "caveats": ["The potential feels no long-range field, and it sets where the ions near the interface end up, and so the interface's dipole. Melting eight pairs again in r²SCAN moved their mean barriers by up to 0.7 eV, and the standard errors leave that out.", "A stack has a gap if r²SCAN gives it over 0.3 eV at its one k-point. The others are averaged in, and the mean is unsound if they are the majority.", "By our own rule, a cell is partly crystallised if its cations' strongest Bragg peak is over half a perfect crystal's. Glassy ones have 0.15 to 0.4 of it, and some lie between.", "The hybrid's gaps of these glasses can miss those of real films by about 2 eV either way. Silica's is 9.9 eV against a measured 8.9 (Afanas'ev and Stesmans, 2000)."], "why_null": "On silicon, melts by this potential put the conduction edges of Al₂O₃, AlN and ZrO₂ 0.9 to 1.7 eV below those from internal photoemission, so such melts' barriers are left null where the cations are mostly Al or mostly Zr.", "against_photoemission": "This very pair wasn't compared. In the check's AlN on Si, the insulator's conduction edge over the channel's valence edge is 1.70 eV below one group's measured value, and the barrier for holes is 0.53 eV below what follows from that group's gap of the insulator. Nitrogen moves the valence edge, and this design may miss by another amount.", "this_stack": {"electron_barrier_ev": null, "hole_barrier_ev": null, "r2scan_gap_at_one_k_point_ev": 0.392}, "mean_of_all_stacks": {"electron_barrier_ev": null, "hole_barrier_ev": null, "percent_with_a_gap": 70.0}, "partly_crystallised": false, "strongest_bragg_peak_of_the_cations": 0.161, "mean_atom_of_the_channel_faces": {"bonds_to_insulator_anions": 1.875, "bonds_to_insulator_cations": 0.125, "bonds_along_the_face": 0.125, "share_with_under_four_bonds": 0.062}, "largest_force_left_ev_angstrom": 0.067, "quench_ps": 13.8, "structure_from_learned_potential": {"lattice_angstrom": [[10.88, 0.0, 0.0], [0.0, 10.88, 0.0], [0.0, 0.0, 32.073]], "sites_fractional": [["Si", 0.9951, 0.0401, 0.4275], ["Si", 0.2334, 0.2276, 0.4298], ["Si", 0.0021, 0.4852, 0.419], ["Si", 0.2556, 0.7832, 0.4223], ["Si", 0.4841, 0.9775, 0.4284], ["Si", 0.7752, 0.2934, 0.4216], ["Si", 0.5073, 0.5411, 0.426], ["Si", 0.6952, 0.6959, 0.4344], ["Si", 0.1332, 0.3645, 0.3792], ["Si", 0.3782, 0.1235, 0.3852], ["Si", 0.1044, 0.8873, 0.3848], ["Si", 0.3694, 0.6384, 0.3801], ["Si", 0.6197, 0.3945, 0.3834], ["Si", 0.8683, 0.1392, 0.3788], ["Si", 0.6248, 0.8645, 0.3863], ["Si", 0.8664, 0.6257, 0.3858], ["Si", 0.0025, 0.2493, 0.3371], ["Si", 0.2474, 0.0009, 0.3417], ["Si", 0.9935, 0.75, 0.3418], ["Si", 0.2517, 0.5006, 0.3394], ["Si", 0.501, 0.2524, 0.3421], ["Si", 0.7466, 0.9968, 0.3417], ["Si", 0.5022, 0.7543, 0.3389], ["Si", 0.751, 0.5047, 0.3393], ["Si", 0.125, 0.125, 0.2968], ["Si", 0.375, 0.375, 0.2968], ["Si", 0.125, 0.625, 0.2968], ["Si", 0.375, 0.875, 0.2968], ["Si", 0.625, 0.125, 0.2968], ["Si", 0.875, 0.375, 0.2968], ["Si", 0.625, 0.625, 0.2968], ["Si", 0.875, 0.875, 0.2968], ["Si", 0.0, 0.0, 0.2544], ["Si", 0.25, 0.25, 0.2544], ["Si", 0.0, 0.5, 0.2544], ["Si", 0.25, 0.75, 0.2544], ["Si", 0.5, 0.0, 0.2544], ["Si", 0.75, 0.25, 0.2544], ["Si", 0.5, 0.5, 0.2544], ["Si", 0.75, 0.75, 0.2544], ["Si", 0.125, 0.375, 0.212], ["Si", 0.375, 0.125, 0.212], ["Si", 0.125, 0.875, 0.212], ["Si", 0.375, 0.625, 0.212], ["Si", 0.625, 0.375, 0.212], ["Si", 0.875, 0.125, 0.212], ["Si", 0.625, 0.875, 0.212], ["Si", 0.875, 0.625, 0.212], ["Si", 0.0, 0.25, 0.1696], ["Si", 0.25, 0.0, 0.1696], ["Si", 0.0, 0.75, 0.1696], ["Si", 0.25, 0.5, 0.1696], ["Si", 0.5, 0.25, 0.1696], ["Si", 0.75, 0.0, 0.1696], ["Si", 0.5, 0.75, 0.1696], ["Si", 0.75, 0.5, 0.1696], ["Si", 0.125, 0.125, 0.1272], ["Si", 0.375, 0.375, 0.1272], ["Si", 0.125, 0.625, 0.1272], ["Si", 0.375, 0.875, 0.1272], ["Si", 0.625, 0.125, 0.1272], ["Si", 0.875, 0.375, 0.1272], ["Si", 0.625, 0.625, 0.1272], ["Si", 0.875, 0.875, 0.1272], ["Si", 0.0024, 0.0054, 0.0832], ["Si", 0.2571, 0.2459, 0.0836], ["Si", 0.9947, 0.5041, 0.0868], ["Si", 0.2487, 0.7518, 0.0838], ["Si", 0.5129, 0.985, 0.0871], ["Si", 0.7569, 0.2461, 0.0838], ["Si", 0.5005, 0.4923, 0.0804], ["Si", 0.7476, 0.7467, 0.0863], ["Si", 0.1219, 0.3824, 0.0464], ["Si", 0.3953, 0.1084, 0.0466], ["Si", 0.1292, 0.8844, 0.0408], ["Si", 0.3668, 0.6235, 0.0397], ["Si", 0.6303, 0.3539, 0.0383], ["Si", 0.8788, 0.1239, 0.0371], ["Si", 0.6253, 0.8563, 0.0402], ["Si", 0.8709, 0.6303, 0.0436], ["Si", 0.9974, 0.2794, 0.9979], ["Si", 0.2918, 0.9798, 0.9999], ["Si", 0.9808, 0.7752, 0.0027], ["Si", 0.1911, 0.5472, 0.0033], ["Si", 0.5406, 0.1814, 0.9972], ["Si", 0.7557, 0.9781, 0.9994], ["Si", 0.4817, 0.7444, 0.9928], ["Si", 0.7706, 0.4806, 0.0017], ["Al", 0.5604, 0.7572, 0.6163], ["N", 0.9696, 0.8325, 0.7721], ["N", 0.4037, 0.4809, 0.4636], ["O", 0.9587, 0.735, 0.4875], ["B", 0.0797, 0.9106, 0.8974], ["N", 0.2256, 0.5048, 0.6195], ["Al", 0.72, 0.8882, 0.6863], ["N", 0.3352, 0.8097, 0.8247], ["Al", 0.701, 0.9212, 0.839], ["N", 0.755, 0.9241, 0.7418], ["B", 0.5607, 0.082, 0.6352], ["O", 0.4118, 0.0821, 0.5473], ["O", 0.3848, 0.8638, 0.9815], ["N", 0.8635, 0.2787, 0.9031], ["N", 0.1755, 0.9627, 0.6142], ["N", 0.0869, 0.6638, 0.8174], ["B", 0.1936, 0.1242, 0.7636], ["O", 0.4121, 0.3669, 0.7602], ["N", 0.5049, 0.5059, 0.6465], ["O", 0.4068, 0.2275, 0.823], ["B", 0.8872, 0.4589, 0.7926], ["N", 0.3369, 0.6719, 0.6974], ["N", 0.0696, 0.8239, 0.5595], ["Al", 0.674, 0.2845, 0.7182], ["Al", 0.2648, 0.2607, 0.9663], ["Al", 0.9822, 0.0462, 0.8274], ["N", 0.2531, 0.0866, 0.9636], ["Al", 0.2417, 0.7162, 0.793], ["O", 0.6372, 0.1827, 0.6191], ["B", 0.4862, 0.7685, 0.5497], ["Al", 0.2965, 0.2951, 0.8585], ["Al", 0.6958, 0.2608, 0.5727], ["N", 0.658, 0.1453, 0.5299], ["O", 0.3074, 0.9346, 0.694], ["B", 0.1113, 0.2092, 0.6584], ["N", 0.0807, 0.7299, 0.6725], ["O", 0.8937, 0.3899, 0.9843], ["Al", 0.8806, 0.4318, 0.9275], ["O", 0.9358, 0.0001, 0.5733], ["O", 0.5855, 0.1775, 0.7474], ["B", 0.3947, 0.1454, 0.5865], ["B", 0.4103, 0.3524, 0.4767], ["N", 0.7417, 0.519, 0.9502], ["N", 0.4746, 0.9157, 0.7454], ["N", 0.1679, 0.2604, 0.7644], ["Al", 0.2659, 0.4094, 0.7802], ["N", 0.019, 0.7982, 0.9067], ["B", 0.0109, 0.7387, 0.7974], ["B", 0.6161, 0.2195, 0.4919], ["Al", 0.2855, 0.034, 0.6488], ["Al", 0.25, 0.5584, 0.4761], ["N", 0.923, 0.0304, 0.475], ["Al", 0.0997, 0.6651, 0.9272], ["N", 0.175, 0.5672, 0.5303], ["N", 0.5728, 0.0239, 0.8182], ["B", 0.5819, 0.6701, 0.7988], ["Al", 0.0588, 0.3146, 0.8058], ["N", 0.4298, 0.8352, 0.518], ["Al", 0.8293, 0.6391, 0.6333], ["O", 0.1236, 0.5395, 0.4428], ["O", 0.0302, 0.2913, 0.678], ["O", 0.1462, 0.1164, 0.5355], ["N", 0.2529, 0.6371, 0.8955], ["O", 0.5588, 0.54, 0.8135], ["B", 0.0868, 0.9065, 0.7663], ["N", 0.4429, 0.2653, 0.9661], ["N", 0.0644, 0.3775, 0.5622], ["N", 0.3947, 0.3619, 0.8987], ["N", 0.2331, 0.4497, 0.9598], ["N", 0.3237, 0.2528, 0.5801], ["B", 0.7607, 0.2782, 0.8805], ["N", 0.5544, 0.6691, 0.7558], ["B", 0.8471, 0.9097, 0.7738], ["Al", 0.1366, 0.548, 0.8584], ["B", 0.7181, 0.7754, 0.5674], ["N", 0.5302, 0.6531, 0.949], ["N", 0.8168, 0.4929, 0.8229], ["Al", 0.4298, 0.2071, 0.7683], ["Al", 0.5924, 0.7559, 0.8878], ["N", 0.3186, 0.089, 0.7518], ["B", 0.6378, 0.5822, 0.9337], ["Al", 0.4732, 0.8792, 0.8064], ["O", 0.5146, 0.2956, 0.491], ["Al", 0.0809, 0.0657, 0.5847], ["O", 0.5416, 0.0218, 0.472], ["Al", 0.1938, 0.3454, 0.5956], ["Al", 0.6701, 0.4716, 0.8469], ["N", 0.8965, 0.3823, 0.4439], ["N", 0.8396, 0.9722, 0.8132], ["N", 0.085, 0.2837, 0.9492], ["Al", 0.2895, 0.0641, 0.9088], ["Al", 0.5382, 0.1663, 0.8498], ["Al", 0.8888, 0.3448, 0.6439], ["N", 0.1888, 0.4046, 0.8328], ["B", 0.3652, 0.9809, 0.7324], ["B", 0.2708, 0.5787, 0.7253], ["N", 0.1908, 0.4909, 0.7035], ["B", 0.075, 0.4743, 0.5336], ["N", 0.9713, 0.4075, 0.7663], ["Al", 0.2753, 0.616, 0.5767], ["O", 0.6232, 0.4013, 0.5686], ["O", 0.5776, 0.7944, 0.6702], ["Al", 0.2941, 0.1882, 0.527], ["Al", 0.0815, 0.3632, 0.7251], ["O", 0.2132, 0.92, 0.8956], ["Al", 0.3392, 0.534, 0.6597], ["N", 0.1155, 0.1351, 0.4441], ["N", 0.4637, 0.1261, 0.9012], ["Al", 0.3527, 0.5152, 0.9219], ["B", 0.1648, 0.8493, 0.5915], ["Al", 0.8027, 0.1292, 0.4969], ["Al", 0.4874, 0.7626, 0.7165], ["Al", 0.2171, 0.7954, 0.6963], ["B", 0.9463, 0.3094, 0.5585], ["Al", 0.3178, 0.796, 0.8797], ["N", 0.368, 0.8792, 0.4431], ["B", 0.9663, 0.7726, 0.6704], ["O", 0.4636, 0.861, 0.9], ["N", 0.6324, 0.062, 0.9724], ["N", 0.4556, 0.6571, 0.5756], ["N", 0.4356, 0.0794, 0.6249], ["N", 0.0919, 0.661, 0.9836], ["Al", 0.0982, 0.7257, 0.5133], ["B", 0.7111, 0.1539, 0.6558], ["Al", 0.8767, 0.8942, 0.9173], ["N", 0.0978, 0.0318, 0.7786], ["N", 0.847, 0.789, 0.6631], ["Al", 0.4994, 0.5099, 0.7611], ["B", 0.3528, 0.8184, 0.4833], ["O", 0.6377, 0.5878, 0.8889], ["N", 0.5977, 0.8456, 0.5662], ["N", 0.7073, 0.2174, 0.4602], ["Al", 0.5753, 0.5335, 0.5894], ["N", 0.8689, 0.8795, 0.9758], ["N", 0.2974, 0.2763, 0.4773], ["N", 0.6548, 0.0351, 0.6646], ["N", 0.8581, 0.2915, 0.5899], ["N", 0.6554, 0.2953, 0.8591], ["O", 0.9963, 0.2059, 0.8385], ["N", 0.3019, 0.5722, 0.7685], ["N", 0.243, 0.7352, 0.4757], ["O", 0.2032, 0.1804, 0.8824], ["O", 0.1831, 0.8257, 0.7515], ["B", 0.9282, 0.3734, 0.4876], ["N", 0.9975, 0.0168, 0.8897], ["Al", 0.5674, 0.9912, 0.9224], ["N", 0.6989, 0.6643, 0.5984], ["N", 0.923, 0.2622, 0.514], ["O", 0.2062, 0.1547, 0.6761], ["Al", 0.0236, 0.1898, 0.896], ["B", 0.4449, 0.2567, 0.9217], ["N", 0.7769, 0.2472, 0.6769], ["Al", 0.0901, 0.5589, 0.6567], ["N", 0.6054, 0.771, 0.8275], ["O", 0.0946, 0.2068, 0.6159], ["N", 0.0418, 0.4962, 0.9116], ["Al", 0.0396, 0.1393, 0.4954], ["B", 0.946, 0.8788, 0.5609], ["N", 0.7055, 0.8965, 0.8978], ["N", 0.835, 0.8048, 0.548], ["B", 0.116, 0.4148, 0.9383], ["B", 0.5635, 0.4681, 0.6807], ["Al", 0.5372, 0.9867, 0.5261], ["O", 0.2468, 0.7572, 0.5997], ["N", 0.9278, 0.5127, 0.648], ["B", 0.8438, 0.7541, 0.5038], ["N", 0.7316, 0.7296, 0.4824], ["N", 0.6047, 0.4341, 0.7179], ["Al", 0.6199, 0.0155, 0.7602], ["O", 0.9814, 0.4791, 0.5037]]}, "structure_after_r2scan": {"lattice_angstrom": [[10.88, 0.0, 0.0], [0.0, 10.88, 0.0], [0.0, 0.0, 32.073]], "sites_fractional": [["Si", 0.9967, 0.0427, 0.4278], ["Si", 0.2348, 0.2307, 0.4304], ["Si", 0.0046, 0.4888, 0.4198], ["Si", 0.26, 0.787, 0.4215], ["Si", 0.4895, 0.9791, 0.4286], ["Si", 0.7781, 0.2971, 0.4216], ["Si", 0.5099, 0.545, 0.4265], ["Si", 0.6928, 0.693, 0.4363], ["Si", 0.1355, 0.3664, 0.3784], ["Si", 0.3804, 0.1263, 0.3842], ["Si", 0.1061, 0.8896, 0.3857], ["Si", 0.3711, 0.64, 0.3806], ["Si", 0.6208, 0.3977, 0.3843], ["Si", 0.8694, 0.1414, 0.3795], ["Si", 0.6309, 0.8667, 0.385], ["Si", 0.8683, 0.63, 0.385], ["Si", 0.0031, 0.2501, 0.3373], ["Si", 0.2482, 0.0017, 0.3418], ["Si", 0.9966, 0.7525, 0.3417], ["Si", 0.254, 0.5028, 0.3395], ["Si", 0.5039, 0.2554, 0.3421], ["Si", 0.7497, 0.9999, 0.3412], ["Si", 0.5037, 0.7553, 0.339], ["Si", 0.7517, 0.5061, 0.3395], ["Si", 0.125, 0.125, 0.2968], ["Si", 0.375, 0.375, 0.2968], ["Si", 0.125, 0.625, 0.2968], ["Si", 0.375, 0.875, 0.2968], ["Si", 0.625, 0.125, 0.2968], ["Si", 0.875, 0.375, 0.2968], ["Si", 0.625, 0.625, 0.2968], ["Si", 0.875, 0.875, 0.2968], ["Si", 0.0, 0.0, 0.2544], ["Si", 0.25, 0.25, 0.2544], ["Si", 0.0, 0.5, 0.2544], ["Si", 0.25, 0.75, 0.2544], ["Si", 0.5, 0.0, 0.2544], ["Si", 0.75, 0.25, 0.2544], ["Si", 0.5, 0.5, 0.2544], ["Si", 0.75, 0.75, 0.2544], ["Si", 0.125, 0.375, 0.212], ["Si", 0.375, 0.125, 0.212], ["Si", 0.125, 0.875, 0.212], ["Si", 0.375, 0.625, 0.212], ["Si", 0.625, 0.375, 0.212], ["Si", 0.875, 0.125, 0.212], ["Si", 0.625, 0.875, 0.212], ["Si", 0.875, 0.625, 0.212], ["Si", 0.0, 0.25, 0.1696], ["Si", 0.25, 0.0, 0.1696], ["Si", 0.0, 0.75, 0.1696], ["Si", 0.25, 0.5, 0.1696], ["Si", 0.5, 0.25, 0.1696], ["Si", 0.75, 0.0, 0.1696], ["Si", 0.5, 0.75, 0.1696], ["Si", 0.75, 0.5, 0.1696], ["Si", 0.125, 0.125, 0.1272], ["Si", 0.375, 0.375, 0.1272], ["Si", 0.125, 0.625, 0.1272], ["Si", 0.375, 0.875, 0.1272], ["Si", 0.625, 0.125, 0.1272], ["Si", 0.875, 0.375, 0.1272], ["Si", 0.625, 0.625, 0.1272], ["Si", 0.875, 0.875, 0.1272], ["Si", 0.0019, 0.0063, 0.083], ["Si", 0.258, 0.2447, 0.0834], ["Si", 0.994, 0.5039, 0.0865], ["Si", 0.2456, 0.7535, 0.0846], ["Si", 0.5128, 0.9839, 0.0867], ["Si", 0.7563, 0.2475, 0.0834], ["Si", 0.5001, 0.4913, 0.0808], ["Si", 0.7465, 0.7465, 0.0858], ["Si", 0.1209, 0.38, 0.0459], ["Si", 0.3938, 0.1057, 0.0459], ["Si", 0.1274, 0.8846, 0.0406], ["Si", 0.3609, 0.6206, 0.0421], ["Si", 0.6282, 0.354, 0.0372], ["Si", 0.8774, 0.1246, 0.0366], ["Si", 0.622, 0.8521, 0.0389], ["Si", 0.8688, 0.6287, 0.043], ["Si", 0.9942, 0.2839, 0.9971], ["Si", 0.2889, 0.9776, 0.9995], ["Si", 0.9803, 0.7736, 0.0031], ["Si", 0.1903, 0.5446, 0.0036], ["Si", 0.5395, 0.1801, 0.9971], ["Si", 0.755, 0.9759, 0.9996], ["Si", 0.4691, 0.7355, 0.9939], ["Si", 0.7665, 0.482, 0.0005], ["Al", 0.569, 0.7653, 0.6147], ["N", 0.9795, 0.8381, 0.7694], ["N", 0.4056, 0.4861, 0.4645], ["O", 0.9635, 0.7406, 0.4864], ["B", 0.0909, 0.9157, 0.8972], ["N", 0.2335, 0.5142, 0.6207], ["Al", 0.7263, 0.8978, 0.6852], ["N", 0.3482, 0.8139, 0.8246], ["Al", 0.7126, 0.9343, 0.8366], ["N", 0.7623, 0.9335, 0.7406], ["B", 0.5642, 0.0919, 0.6354], ["O", 0.4167, 0.0911, 0.5474], ["O", 0.3758, 0.857, 0.981], ["N", 0.8668, 0.2862, 0.9018], ["N", 0.1798, 0.9717, 0.6139], ["N", 0.0978, 0.6716, 0.816], ["B", 0.1973, 0.1328, 0.7623], ["O", 0.4146, 0.3737, 0.7594], ["N", 0.5247, 0.5252, 0.6445], ["O", 0.4106, 0.2334, 0.8228], ["B", 0.8864, 0.466, 0.7981], ["N", 0.3404, 0.6781, 0.6952], ["N", 0.0747, 0.8347, 0.5582], ["Al", 0.675, 0.2948, 0.7178], ["Al", 0.2654, 0.2612, 0.9672], ["Al", 0.9935, 0.0517, 0.8275], ["N", 0.2531, 0.0867, 0.9633], ["Al", 0.2536, 0.723, 0.792], ["O", 0.6429, 0.1893, 0.6184], ["B", 0.4882, 0.7778, 0.5491], ["Al", 0.3058, 0.3074, 0.859], ["Al", 0.7011, 0.2681, 0.572], ["N", 0.6611, 0.152, 0.5301], ["O", 0.3152, 0.9426, 0.6928], ["B", 0.1135, 0.2192, 0.6596], ["N", 0.0849, 0.7415, 0.6721], ["O", 0.8913, 0.3954, 0.9827], ["Al", 0.8818, 0.4414, 0.9256], ["O", 0.9396, 0.0087, 0.5748], ["O", 0.5887, 0.1875, 0.7471], ["B", 0.3997, 0.1557, 0.5865], ["B", 0.4133, 0.3574, 0.4768], ["N", 0.7351, 0.5241, 0.9489], ["N", 0.4806, 0.9247, 0.7442], ["N", 0.1683, 0.2685, 0.7634], ["Al", 0.2677, 0.4185, 0.778], ["N", 0.03, 0.8043, 0.9071], ["B", 0.0216, 0.7435, 0.7948], ["B", 0.6202, 0.2271, 0.4922], ["Al", 0.2884, 0.0441, 0.6486], ["Al", 0.2527, 0.5645, 0.4757], ["N", 0.9256, 0.0353, 0.4757], ["Al", 0.1082, 0.6687, 0.9276], ["N", 0.1769, 0.5746, 0.5301], ["N", 0.5815, 0.0322, 0.8165], ["B", 0.5934, 0.6794, 0.7951], ["Al", 0.0663, 0.3205, 0.8072], ["N", 0.4301, 0.8446, 0.518], ["Al", 0.8358, 0.6489, 0.6314], ["O", 0.1255, 0.5444, 0.4429], ["O", 0.031, 0.2998, 0.6794], ["O", 0.1488, 0.1244, 0.5357], ["N", 0.2601, 0.6427, 0.8961], ["O", 0.5676, 0.5502, 0.8108], ["B", 0.0967, 0.9132, 0.7653], ["N", 0.4436, 0.2651, 0.9654], ["N", 0.0672, 0.3869, 0.563], ["N", 0.4081, 0.373, 0.8983], ["N", 0.2365, 0.4518, 0.9588], ["N", 0.3269, 0.2616, 0.5801], ["B", 0.7659, 0.2862, 0.8782], ["N", 0.561, 0.6788, 0.7529], ["B", 0.8564, 0.9179, 0.7718], ["Al", 0.1466, 0.5566, 0.8586], ["B", 0.7234, 0.7863, 0.5654], ["N", 0.5072, 0.6244, 0.9536], ["N", 0.8227, 0.5095, 0.8292], ["Al", 0.4325, 0.2158, 0.7682], ["Al", 0.6095, 0.7668, 0.8812], ["N", 0.323, 0.0972, 0.7512], ["B", 0.624, 0.5811, 0.9344], ["Al", 0.4833, 0.8868, 0.8049], ["O", 0.5177, 0.301, 0.4907], ["Al", 0.0841, 0.0761, 0.5852], ["O", 0.55, 0.0233, 0.4715], ["Al", 0.1982, 0.3553, 0.5961], ["Al", 0.6687, 0.4812, 0.8473], ["N", 0.9014, 0.3853, 0.4439], ["N", 0.8528, 0.9783, 0.8115], ["N", 0.0836, 0.288, 0.9493], ["Al", 0.2957, 0.0723, 0.9087], ["Al", 0.5426, 0.1727, 0.8489], ["Al", 0.8926, 0.3547, 0.6435], ["N", 0.1966, 0.414, 0.8317], ["B", 0.371, 0.9904, 0.7317], ["B", 0.2695, 0.5844, 0.7239], ["N", 0.1737, 0.5062, 0.7085], ["B", 0.0767, 0.4815, 0.5336], ["N", 0.9646, 0.4092, 0.7708], ["Al", 0.2771, 0.6253, 0.5755], ["O", 0.6275, 0.4081, 0.5676], ["O", 0.5834, 0.8047, 0.6682], ["Al", 0.297, 0.1944, 0.5273], ["Al", 0.0723, 0.3743, 0.7274], ["O", 0.2247, 0.9262, 0.8942], ["Al", 0.3621, 0.5634, 0.6527], ["N", 0.1175, 0.1382, 0.4438], ["N", 0.4693, 0.1295, 0.9001], ["Al", 0.3674, 0.5252, 0.9255], ["B", 0.169, 0.8593, 0.5905], ["Al", 0.8055, 0.1336, 0.4972], ["Al", 0.493, 0.7732, 0.7144], ["Al", 0.2231, 0.8046, 0.6947], ["B", 0.9502, 0.3169, 0.5588], ["Al", 0.3286, 0.7981, 0.88], ["N", 0.3724, 0.883, 0.4422], ["B", 0.9704, 0.7837, 0.6701], ["O", 0.4792, 0.8546, 0.9005], ["N", 0.6334, 0.0611, 0.972], ["N", 0.4602, 0.6655, 0.5754], ["N", 0.439, 0.0911, 0.6253], ["N", 0.0919, 0.659, 0.9839], ["Al", 0.1025, 0.734, 0.5123], ["B", 0.7143, 0.1641, 0.6559], ["Al", 0.8865, 0.8992, 0.9169], ["N", 0.1046, 0.0383, 0.7777], ["N", 0.8511, 0.7985, 0.6615], ["Al", 0.4963, 0.522, 0.7599], ["B", 0.3551, 0.8248, 0.483], ["O", 0.626, 0.6008, 0.8893], ["N", 0.6031, 0.8557, 0.5646], ["N", 0.7117, 0.2229, 0.4608], ["Al", 0.5864, 0.5446, 0.5868], ["N", 0.8704, 0.8789, 0.9751], ["N", 0.3008, 0.2804, 0.4771], ["N", 0.6564, 0.0464, 0.6659], ["N", 0.8621, 0.2982, 0.59], ["N", 0.6603, 0.3034, 0.8567], ["O", 0.0072, 0.2102, 0.8393], ["N", 0.3147, 0.58, 0.7664], ["N", 0.2463, 0.7413, 0.4752], ["O", 0.2119, 0.1938, 0.8842], ["O", 0.1949, 0.8339, 0.7507], ["B", 0.9321, 0.3772, 0.4879], ["N", 0.0077, 0.0216, 0.8895], ["Al", 0.5752, 0.9943, 0.9213], ["N", 0.7072, 0.675, 0.5956], ["N", 0.9274, 0.2677, 0.5146], ["O", 0.2068, 0.1608, 0.677], ["Al", 0.0297, 0.1963, 0.8969], ["B", 0.4507, 0.2649, 0.9212], ["N", 0.779, 0.2587, 0.6767], ["Al", 0.0947, 0.5674, 0.6585], ["N", 0.6203, 0.7816, 0.8232], ["O", 0.0982, 0.2177, 0.6169], ["N", 0.0459, 0.5016, 0.9107], ["Al", 0.042, 0.1439, 0.4954], ["B", 0.9509, 0.8895, 0.5602], ["N", 0.7166, 0.9041, 0.895], ["N", 0.841, 0.8162, 0.5466], ["B", 0.1189, 0.4193, 0.9377], ["B", 0.5747, 0.4822, 0.6797], ["Al", 0.5412, 0.9947, 0.5261], ["O", 0.25, 0.7658, 0.599], ["N", 0.9322, 0.5224, 0.6474], ["B", 0.85, 0.7595, 0.5035], ["N", 0.737, 0.7242, 0.4839], ["N", 0.6073, 0.4449, 0.7175], ["Al", 0.6258, 0.0254, 0.7579], ["O", 0.9828, 0.4845, 0.5037]]}, "definitions": "The barrier for holes is the channel's valence edge less the insulator's, and that for electrons is the insulator's conduction edge less the channel's. By our own rule, the glass's valence edge passes over one filled level for every 20 anions, which in oxides usually puts it 0.2 to 0.7 eV under the highest, and with nitrogen can put it further. Its conduction edge passes over up to as many empty levels that are spread over fewer than ten atoms.", "run_times": ["r²SCAN and HSE06 on the channel's crystal in our DFT code (8 atoms): 26 s on 16 vCPUs (Intel Xeon).", "melt, quench and vibrations of the glass with PET-MAD, 6 runs (137 atoms): 3,500 to 3,659 s each on 4 vCPUs (AMD EPYC).", "r²SCAN relaxation of the glass in our DFT code, 6 runs (137 atoms): 143 to 413 s each on 16 vCPUs (AMD EPYC, Intel Xeon).", "levels of the glass in our DFT code, once with HSE06 and twice with dielectric-dependent PBE0, 6 runs (137 atoms): 150 to 351 s each on 16 vCPUs (AMD EPYC, Intel Xeon).", "melt and quench of the insulator on the channel with PET-MAD, 10 runs (258 atoms): 602 to 1,133 s each on 16 vCPUs (AMD EPYC, Intel Xeon).", "r²SCAN relaxation of the stack in our DFT code, 10 runs (258 atoms): 82 to 277 s each on 16 vCPUs (AMD EPYC, Intel Xeon)."]}